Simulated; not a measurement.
{"material": "amorphous SiO₂/largely crystalline HfO₂ with an oxide layer of 75% Ti and 25% Mg", "family": "dipole layers between amorphous silica and largely crystalline hafnia", "design": {"dopant": "Mg", "codopant": "Ti", "share": 75}, "added_cations_1e14_per_cm2": {"Mg": 1.81, "Ti": 5.44}, "method": "Learned potentials made this structure. NEP89 quenched the two films, and PET-MAD relaxed them, and then, with every mass set to 25 u, melted the middle of the stack at 5000 K, held it at 3200 K for 4.5 ps, cooled it to 1400 K in 9 ps and then to 100 K, and relaxed it. r²SCAN at 500 eV (PAW, Γ point, dipole correction) then relaxed it for up to 12 steps, towards 0.12 eV/Å. Atoms tagged 0 stayed where the potentials put them, and those tagged 2 moved as one body. The undoped stacks' and crystalline oxides' values were calculated beforehand in the DFT code, with the same PAW files. A threshold shift is the vacuum step of a blank, which is the same stack with a layer of HfO₂, less this stack's.", "check_against_measurements": "This method missed its check: for six elements, differences between mean shifts were 0.32 V off, where 0.25 was allowed and predicting no change gives 0.44. That supports a large change's direction, and not its size. The other quantities are unchecked. Measured with Ti alone, in other stacks: about +0.25 V for 1 nm of its oxide (Maeng et al., Applied Physics Letters 96, 082905, 2010).", "limits": "There is no silicon channel, gate metal or fixed charge, and the layer was put at the interface by hand. The potentials have no explicit long-range electrostatics. PET-MAD's energies favour large dipoles more than r²SCAN's do, so it probably exaggerates differences between layers. The slab's free faces can set its gap. The melt's height is fixed by an assumed volume for each oxide, which the added thickness mostly repeats.", "note": "This is one small glass. Its step scatters from glass to glass by 0.6 to 1.2 V, depending on the layer, so only the mean of many is a prediction. A state's shares are as the DFT code divides it among the atoms, and another division would give other shares.", "zero_of_the_shifts": "The blank only adds HfO₂ to HfO₂, which should shift nothing, yet its vacuum step lies 0.26 ± 0.05 V from that of the stack with no layer, for an unknown cause. So the zero of these shifts is unsure by about that much, and those from the blank were mostly more negative than the measured ones. This layer's mean shift is negative from the blank and positive from the stack with no layer, so the calculation doesn't show which way it moves a threshold.", "threshold_shift_of_all_cells_V": {"mean": -0.209, "standard_error": 0.064, "cells": 125, "mean_from_the_stack_with_no_layer": 0.057}, "left_out_of_the_mean_because": "the gap was under 0.2 eV", "r2SCAN": {"vacuum_step_hafnia_less_silica_eV": -3.738, "slab_gap_eV": 0.035, "highest_filled_state_shares": {"O": 0.95, "Si": 0.05, "Hf": 0.0, "Mg": 0.0, "Ti": 0.0}, "lowest_empty_state_shares": {"O": 0.2, "Si": 0.0, "Hf": 0.04, "Mg": 0.0, "Ti": 0.76}, "threshold_shift_V": 2.99, "largest_force_left_eV_per_angstrom": 0.08, "dopants": {"Mg": {"effective_coordination_number": 4.46, "oxygen_bond_angstrom": 2.03, "share_of_its_oxygens_on_Si": 0.44, "share_of_its_oxygens_on_Hf": 0.56}, "Ti": {"effective_coordination_number": 4.26, "oxygen_bond_angstrom": 1.861, "share_of_its_oxygens_on_Si": 0.29, "share_of_its_oxygens_on_Hf": 0.62}}, "Si_O_Si_bridges": 43, "oxygens_on_one_Si": 10, "O_O_bonds": 0}, "structure_from_the_learned_potentials": {"cell_angstrom": [10.5, 10.5, 28.0], "elements": "O Si Si O Si Si O O O O O O O O Si Si O Si O O Si O Si O O O O O O O O O Si Si Si Si O Si O O O O O O O O O Si Si Si O O Si O Si Si Si O O Si O Si O O O O O O O O Si O O O O Hf O Hf Hf O O Hf O O Hf O O O O O O O O O Hf O O O O Hf Hf O Hf Hf Hf O O Hf O Hf O O Hf Hf Hf O Hf O Hf Hf O Hf O O O O O O O O O O O O Hf O O Hf O O Hf Hf O O O O O O O Mg O Ti O Ti O O Ti O Mg Ti O O O Ti O Ti", "tags": "0011110101001001111010101000011110000011100111111000010001011110000010012121122121112112222211121212122112222122222112121111111221211112222112121111111111111111111111", "positions_angstrom": [[3.792, 8.636, 7.394], [7.759, 6.128, 5.661], [8.323, 0.443, 9.948], [5.601, 7.108, 16.596], [10.314, 8.862, 8.611], [3.553, 10.346, 11.632], [2.529, 9.743, 5.464], [3.888, 6.876, 11.587], [0.84, 8.974, 7.268], [9.67, 7.361, 8.742], [9.82, 1.981, 7.796], [0.315, 0.647, 5.776], [0.8, 9.11, 9.902], [5.934, 2.507, 5.37], [5.158, 8.145, 8.135], [7.298, 3.646, 13.287], [7.759, 3.793, 11.744], [3.15, 1.276, 8.804], [4.181, 4.944, 9.559], [5.305, 6.587, 7.752], [0.997, 8.76, 11.436], [7.894, 6.068, 7.272], [2.487, 6.176, 11.896], [7.062, 10.428, 5.324], [6.505, 3.049, 9.475], [6.581, 5.103, 5.212], [7.075, 1.338, 7.522], [5.059, 8.904, 5.087], [7.426, 7.683, 5.252], [5.202, 8.216, 9.725], [4.773, 9.338, 11.93], [6.684, 0.464, 9.764], [7.975, 3.444, 10.142], [0.003, 4.905, 5.799], [1.467, 10.311, 6.549], [2.9, 5.617, 5.594], [6.392, 8.9, 7.392], [5.436, 4.038, 5.678], [2.096, 4.879, 11.02], [1.243, 7.171, 11.603], [8.455, 10.234, 11.396], [0.161, 3.307, 5.646], [8.515, 2.015, 5.473], [9.18, 6.299, 12.987], [10.292, 8.873, 12.499], [2.198, 9.581, 12.123], [2.765, 2.71, 9.495], [8.956, 9.752, 12.824], [6.12, 1.617, 8.749], [7.073, 1.446, 5.904], [10.377, 5.223, 7.398], [4.625, 1.343, 8.102], [3.629, 8.592, 5.758], [8.776, 2.009, 10.15], [6.535, 8.962, 5.753], [9.963, 1.967, 6.176], [4.356, 5.309, 8.017], [4.042, 3.509, 11.785], [9.2, 5.596, 5.078], [3.274, 3.926, 10.426], [3.323, 0.261, 10.085], [5.154, 7.881, 11.309], [9.141, 9.986, 8.875], [1.372, 5.433, 5.126], [4.016, 4.548, 5.006], [2.956, 5.472, 7.219], [5.168, 4.098, 7.293], [2.117, 0.875, 7.623], [9.376, 0.476, 13.78], [3.246, 7.139, 5.186], [9.157, 5.873, 8.251], [8.387, 3.105, 14.398], [4.193, 7.429, 22.994], [8.715, 9.921, 16.783], [0.696, 10.243, 22.949], [5.894, 4.975, 18.831], [0.647, 9.047, 19.434], [0.695, 3.623, 21.459], [4.196, 8.875, 21.472], [0.481, 5.636, 15.425], [5.947, 5.038, 20.977], [2.511, 4.949, 18.79], [7.341, 6.525, 18.609], [7.723, 6.824, 15.475], [4.194, 3.622, 21.461], [3.017, 1.084, 17.652], [8.185, 1.165, 18.896], [5.947, 10.288, 20.987], [0.694, 4.989, 22.934], [7.692, 10.242, 22.948], [7.697, 4.99, 22.934], [2.445, 5.037, 20.978], [4.161, 1.772, 15.293], [6.668, 0.652, 15.313], [2.162, 10.359, 18.918], [7.692, 2.185, 22.99], [1.354, 0.656, 15.369], [7.692, 7.43, 22.992], [3.934, 9.441, 15.754], [5.944, 6.285, 22.564], [4.055, 8.01, 17.498], [4.193, 2.183, 22.992], [0.695, 8.877, 21.474], [8.591, 1.072, 15.423], [9.561, 2.748, 18.53], [2.445, 2.508, 21.176], [9.445, 7.762, 21.182], [7.695, 8.876, 21.472], [9.443, 10.289, 20.992], [6.402, 0.231, 18.992], [5.944, 7.762, 21.181], [2.444, 10.289, 20.989], [9.444, 6.284, 22.564], [9.443, 1.041, 22.573], [2.444, 6.284, 22.564], [5.918, 9.424, 17.456], [9.265, 5.88, 19.0], [0.695, 2.185, 22.988], [9.49, 9.969, 18.721], [5.944, 1.038, 22.57], [9.466, 7.648, 17.763], [7.487, 8.022, 17.107], [2.727, 6.645, 16.553], [4.227, 3.829, 19.342], [9.413, 4.658, 17.541], [2.332, 4.046, 16.957], [1.939, 8.977, 17.296], [9.444, 2.51, 21.178], [4.199, 10.241, 22.946], [5.612, 1.472, 17.732], [4.196, 4.988, 22.934], [0.909, 6.244, 18.65], [0.7, 3.684, 19.361], [7.807, 3.93, 19.368], [0.744, 7.117, 16.768], [9.445, 5.037, 20.976], [5.943, 2.509, 21.177], [7.693, 3.624, 21.459], [2.445, 7.763, 21.182], [3.939, 9.2, 19.21], [2.414, 2.19, 16.127], [2.444, 1.04, 22.571], [7.702, 9.106, 19.312], [0.695, 7.429, 22.993], [6.466, 7.243, 11.958], [2.509, 3.408, 14.386], [0.918, 8.266, 15.007], [6.836, 5.138, 13.858], [5.964, 2.735, 13.452], [0.378, 6.91, 13.618], [7.967, 8.79, 13.642], [7.674, 6.955, 13.393], [8.67, 4.769, 9.424], [2.094, 9.56, 15.483], [4.188, 6.29, 18.712], [3.697, 1.062, 12.677], [2.606, 5.138, 15.149], [4.384, 5.199, 14.992], [9.532, 4.219, 15.626], [6.08, 5.573, 15.598], [0.35, 1.005, 18.664], [2.236, 5.992, 13.497], [9.703, 2.351, 16.559], [5.182, 0.52, 16.241], [6.276, 4.431, 16.928], [4.165, 2.638, 13.375]]}, "structure_after_r2SCAN": {"cell_angstrom": [10.5, 10.5, 28.0], "elements": "O Si Si O Si Si O O O O O O O O Si Si O Si O O Si O Si O O O O O O O O O Si Si Si Si O Si O O O O O O O O O Si Si Si O O Si O Si Si Si O O Si O Si O O O O O O O O Si O O O O Hf O Hf Hf O O Hf O O Hf O O O O O O O O O Hf O O O O Hf Hf O Hf Hf Hf O O Hf O Hf O O Hf Hf Hf O Hf O Hf Hf O Hf O O O O O O O O O O O O Hf O O Hf O O Hf Hf O O O O O O O Mg O Ti O Ti O O Ti O Mg Ti O O O Ti O Ti", "tags": "0011110101001001111010101000011110000011100111111000010001011110000010012121122121112112222211121212122112222122222112121111111221211112222112121111111111111111111111", "positions_angstrom": [[3.792, 8.636, 7.394], [7.759, 6.128, 5.661], [8.298, 0.436, 9.82], [5.444, 7.198, 16.389], [10.266, 8.884, 8.549], [3.505, 10.35, 11.613], [2.529, 9.743, 5.464], [3.832, 6.862, 11.56], [0.84, 8.974, 7.268], [9.681, 7.362, 8.754], [9.82, 1.981, 7.796], [0.315, 0.647, 5.776], [0.699, 9.29, 9.852], [5.934, 2.507, 5.37], [5.158, 8.145, 8.135], [7.173, 3.664, 13.17], [7.699, 3.794, 11.669], [3.148, 1.268, 8.781], [4.173, 4.949, 9.557], [5.305, 6.587, 7.752], [0.949, 8.817, 11.331], [7.894, 6.068, 7.272], [2.39, 6.204, 11.748], [7.062, 10.428, 5.324], [6.486, 3.059, 9.439], [6.581, 5.103, 5.212], [7.075, 1.338, 7.522], [5.059, 8.904, 5.087], [7.426, 7.683, 5.252], [5.143, 8.255, 9.72], [4.698, 9.32, 11.959], [6.648, 0.468, 9.745], [7.968, 3.43, 10.074], [0.003, 4.905, 5.799], [1.467, 10.311, 6.549], [2.9, 5.617, 5.594], [6.392, 8.9, 7.392], [5.436, 4.038, 5.678], [2.0, 4.899, 10.889], [1.212, 7.231, 11.349], [8.468, 10.139, 11.229], [0.161, 3.307, 5.646], [8.515, 2.015, 5.473], [9.106, 6.232, 12.909], [10.258, 8.825, 12.428], [2.129, 9.602, 12.112], [2.74, 2.7, 9.454], [8.917, 9.73, 12.68], [6.106, 1.625, 8.729], [7.073, 1.446, 5.904], [10.377, 5.223, 7.398], [4.625, 1.343, 8.102], [3.629, 8.592, 5.758], [8.745, 1.987, 10.135], [6.535, 8.962, 5.753], [9.963, 1.967, 6.176], [4.356, 5.309, 8.017], [3.911, 3.547, 11.744], [9.2, 5.596, 5.078], [3.197, 3.944, 10.35], [3.307, 0.256, 10.072], [5.078, 7.884, 11.279], [9.043, 9.959, 8.723], [1.372, 5.433, 5.126], [4.016, 4.548, 5.006], [2.956, 5.472, 7.219], [5.168, 4.098, 7.293], [2.117, 0.875, 7.623], [9.336, 0.503, 13.579], [3.246, 7.139, 5.186], [9.157, 5.873, 8.251], [8.284, 3.135, 14.27], [3.992, 7.568, 22.765], [8.63, 10.011, 16.566], [0.495, 10.382, 22.72], [5.754, 5.095, 18.618], [0.459, 9.139, 19.192], [0.494, 3.762, 21.23], [3.995, 9.014, 21.243], [0.363, 5.782, 15.315], [5.746, 5.177, 20.749], [2.42, 5.205, 18.499], [7.189, 6.629, 18.396], [7.583, 6.848, 15.308], [3.994, 3.761, 21.233], [2.758, 1.365, 17.623], [7.97, 1.274, 18.634], [5.746, 10.427, 20.759], [0.493, 5.127, 22.705], [7.492, 10.381, 22.72], [7.496, 5.128, 22.706], [2.244, 5.176, 20.75], [3.962, 1.834, 15.2], [6.644, 0.754, 15.077], [1.98, 10.468, 18.682], [7.492, 2.324, 22.761], [1.214, 0.713, 15.192], [7.492, 7.568, 22.764], [3.868, 9.522, 15.527], [5.743, 6.423, 22.335], [3.938, 8.155, 17.3], [3.992, 2.322, 22.764], [0.494, 9.015, 21.246], [8.583, 1.161, 15.201], [9.393, 2.827, 18.287], [2.245, 2.647, 20.948], [9.244, 7.901, 20.954], [7.494, 9.014, 21.244], [9.243, 10.427, 20.764], [6.191, 0.317, 18.746], [5.743, 7.9, 20.952], [2.243, 10.428, 20.761], [9.243, 6.422, 22.336], [9.242, 1.18, 22.344], [2.244, 6.423, 22.335], [5.814, 9.514, 17.204], [9.131, 5.927, 18.746], [0.494, 2.324, 22.76], [9.296, 10.075, 18.507], [5.743, 1.176, 22.342], [9.304, 7.709, 17.528], [7.34, 8.076, 16.882], [2.58, 6.649, 16.585], [4.034, 4.001, 19.118], [9.152, 4.707, 17.279], [2.136, 4.149, 16.786], [1.888, 9.107, 17.046], [9.243, 2.648, 20.95], [3.998, 10.38, 22.717], [5.412, 1.524, 17.465], [3.995, 5.127, 22.706], [0.703, 6.348, 18.473], [0.408, 3.835, 19.149], [7.595, 4.043, 19.159], [0.629, 7.31, 16.614], [9.245, 5.176, 20.748], [5.742, 2.648, 20.949], [7.492, 3.763, 21.231], [2.244, 7.902, 20.953], [3.83, 9.38, 18.995], [2.187, 2.283, 15.994], [2.244, 1.178, 22.343], [7.516, 9.217, 19.104], [0.494, 7.568, 22.764], [6.404, 7.238, 11.883], [2.34, 3.484, 14.261], [0.869, 8.326, 14.823], [6.72, 5.155, 13.728], [5.837, 2.773, 13.382], [0.264, 6.992, 13.441], [7.946, 8.79, 13.542], [7.611, 6.955, 13.281], [8.665, 4.774, 9.417], [2.039, 9.668, 15.133], [4.101, 6.488, 18.585], [3.618, 1.069, 12.657], [2.403, 5.202, 15.003], [4.192, 5.317, 14.8], [9.436, 4.343, 15.393], [5.88, 5.631, 15.401], [0.148, 1.096, 18.487], [2.045, 6.044, 13.335], [9.76, 2.434, 16.324], [5.128, 0.578, 15.942], [6.038, 4.488, 16.733], [4.033, 2.686, 13.308]]}, "run_times": ["melt and quench of 2 cells with the learned potential PET-MAD, 64 runs (166 atoms): 2,293 to 5,733 s each on 4 vCPUs (AMD EPYC, Intel Xeon).", "r²SCAN relaxation, 127 runs (166 atoms): 90 to 1,188 s each on 16 vCPUs (AMD EPYC, Intel Xeon).", "HSE06 single point, 4 runs (166 atoms): 429 to 590 s each on 16 vCPUs (AMD EPYC)."]}